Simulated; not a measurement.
{"formula": "Tl2(HF2)2F", "space_group": "P-1", "property": "orbital make-up of the electronic states", "method": {"name": "r²SCAN, with Löwdin's projections of the states", "program": "our DFT code", "known_error": "In our tests on 61 crystals, our DFT code and VASP agreed within 0.05 eV on a centre and 1 point on a share nine times in ten, but another choice of orbitals often changes a share by 10 to 60% of itself, and typically moves a centre by 0.1 eV, or by 0.3 for an early metal's d and 0.7 for a metal's p."}, "notes": ["Our DFT code projects the states on free atoms' orbitals, made orthogonal by Löwdin's method, and our own script averages over energy, so counts and shares are approximate.", "A shell's centre is the mean energy of the middle 80% of its filled states, over all its element's atoms, and its marks are the means around their 10% and 90% points. Its count includes its share of the bonds, so a formally empty shell has one too.", "What a shell has below the lowest energy that is counted, as in the 2s bands of N, O and F, is left out, so its count can be short.", "Energies are from the valence-band top, and states are counted down to −12 eV, or −17 for Tl 6s. A shell may have gaps between its marks, so its centre is a mean and needn't be a level. Weight in a distant band can pull a mark far out, and the centre too.", "The shares of the highest filled and the lowest empty state are means over any states that are degenerate with them. Those within 0.3 eV can differ, since a flatter band nearby can outweigh that state.", "The rest of the states lies in shells that aren't named, such as most elements' outer s, or in no orbital, as between the atoms.", "These states are calculated without spin–orbit coupling, which would split Tl 6p.", "The remaining notes are on the crystal's structure and ground state.", "The gap of a halide in r²SCAN is typically 25 to 35% too narrow, by our tests."], "values": {"filled_shells": {"Tl 6s": {"electrons_per_atom": 1.4, "centre_eV": -2.33, "lower_mark_eV": -5.9, "upper_mark_eV": -0.1}, "Tl 6p": {"electrons_per_atom": 0.6, "centre_eV": -2.9, "lower_mark_eV": -5.8, "upper_mark_eV": -0.4}, "H 1s": {"electrons_per_atom": 0.3, "centre_eV": -6.59, "lower_mark_eV": -7.0, "upper_mark_eV": -5.9}, "F 2p": {"electrons_per_atom": 5.6, "centre_eV": -2.81, "lower_mark_eV": -6.0, "upper_mark_eV": -1.7}}, "shares_within_0.3_eV_of_the_valence_band_top_percent": {"Tl 6s": 53, "F 2p": 39, "Tl 6p": 6, "the rest": 2}, "shares_within_0.3_eV_of_the_conduction_band_bottom_percent": {"Tl 6s": 62, "F 2p": 26, "Tl 6p": 7, "H 1s": 1, "the rest": 4}, "shares_of_the_highest_filled_state_percent": {"Tl 6s": 63, "F 2p": 32, "Tl 6p": 3, "the rest": 1}, "shares_of_the_lowest_empty_state_percent": {"Tl 6s": 57, "F 2p": 25, "Tl 6p": 11, "H 1s": 1, "the rest": 6}}, "structure": {"cell": {"a": 5.94, "b": 6.793, "c": 7.503, "alpha": 82.69, "beta": 68.26, "gamma": 85.98}, "sites": [["Tl", "2i", 0.1332, 0.5647, 0.2151], ["Tl", "2i", 0.3789, 0.8749, 0.6541], ["H", "1a", 0, 0, 0], ["H", "1b", 0, 0, 0.5], ["H", "1d", 0.5, 0, 0], ["H", "1h", 0.5, 0.5, 0.5], ["F", "2i", 0.0713, 0.8424, 0.5235], ["F", "2i", 0.0808, 0.0777, 0.8479], ["F", "2i", 0.1952, 0.6353, 0.8422], ["F", "2i", 0.3627, 0.3933, 0.4971], ["F", "2i", 0.4831, 0.1258, 0.0918]], "relaxed_in": "r²SCAN", "starting_structure": "a calculated one from the Alexandria database"}, "ground_state": {"method": "r²SCAN", "program": "our DFT code", "energy_above_hull_meV_per_atom": 45, "magnetic_order": "none"}, "run_times": {"this_property": ["Our DFT code, r²SCAN single point with density of states (18 atoms, 80 k-points, 720-point k-mesh for the density of states): 31 s on 16 vCPUs (AMD EPYC)."]}}